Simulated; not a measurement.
{"formula": "GdOs2Al2B", "space_group": "P4/mmm", "property": "Bader charges", "method": {"name": "r²SCAN, with Bader's analysis of the density", "program": "our DFT code", "known_error": "In our tests on over 100 crystals, our DFT code's and VASP's mean charges of an element differed by 0.01 e in the median, and by about 0.3 e at most, in perchlorates, where our DFT code's match a calculation with all the electrons."}, "notes": ["A Bader charge is not an oxidation state: in a salt it's usually smaller, and in an alloy it also counts how the atoms share the space.", "Our own script averages the atoms' charges, and gives any maximum of the density on a bond between two like atoms of a non-metal or metalloid to those atoms.", "Electrons between the atoms, as in an electride, count as an atom's unless the density has a maximum there.", "The values leave out spin–orbit coupling.", "The remaining notes are on the crystal's structure and ground state.", "r²SCAN can choose the wrong magnetic order in a metal."], "values": {"mean_charges_e": {"Gd": 1.61, "Os": -1.81, "Al": 1.2, "B": -0.39}, "mean_basin_volumes_Å3": {"Gd": 17.7, "Os": 24.3, "Al": 10.9, "B": 8.4}}, "structure": {"cell": {"a": 4.2, "c": 5.475}, "sites": [["Gd", "1a", 0, 0, 0], ["Os", "2e", 0, 0.5, 0.5], ["Al", "2h", 0.5, 0.5, 0.2379], ["B", "1b", 0, 0, 0.5]], "relaxed_in": "r²SCAN", "starting_structure": "a calculated one, made by putting other elements into a structure from the Materials Project or the Crystallography Open Database and relaxing it with the learned potential PET-OMat"}, "ground_state": {"method": "r²SCAN", "program": "our DFT code", "energy_above_hull_meV_per_atom": 15, "magnetic_order": "ferromagnetic"}, "run_times": {"this_property": ["Our DFT code, r²SCAN single point with Bader charges (6 atoms, 864 k-points, spin-polarised): 47 s on 4 vCPUs (AMD EPYC)."]}}